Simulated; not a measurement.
{"material": "amorphous Sn₄₅In₄₂Zn₁₃ oxide", "nominal_atomic_percent": {"In": 15.79, "O": 62.41, "Sn": 16.92, "Zn": 4.89}, "how_its_cells_were_made": "The learned potential PET-MAD-S 1.6 cooled 6 melts of about 101 atoms (starting temperature 3400 to 3900 K) at 76 to 86 K/ps, with its pressure corrected to DFT's, to 45% of their starting temperature, and then to 300 K in a few ps. VASP, in r²SCAN+rVV10 without spin, then relaxed each glass's atoms and volume at 0 K. Springs kept the hot anions from pairing. So fast a quench leaves more disorder than a real glass has, and the composition may really crystallise or unmix.", "remarks": ["Some of these results are doubtful; see the notes after them."], "cell": "Number 1 of 5. One cell's values scatter about the glass's.", "atoms_in_the_cell": {"In": 16, "O": 63, "Sn": 17, "Zn": 5}, "structure": {"method": "A learned potential's quench, last relaxed in r²SCAN+rVV10 by our DFT code.", "cubic_cell_side_angstrom": 10.905, "positions_angstrom": {"In": [[2.28, 7.94, 9.65], [8.0, 10.01, 8.45], [9.24, 7.78, 10.5], [0.27, 10.75, 8.57], [8.33, 4.71, 1.54], [3.28, 1.73, 9.6], [8.34, 10.2, 5.33], [5.2, 2.4, 1.58], [8.82, 2.06, 6.81], [5.98, 5.81, 3.57], [4.82, 10.81, 3.86], [6.12, 5.01, 6.84], [5.28, 8.08, 6.0], [2.82, 6.47, 4.21], [7.46, 10.12, 2.16], [10.41, 4.72, 4.24]], "O": [[7.42, 8.22, 9.45], [6.33, 1.06, 2.7], [8.91, 8.8, 1.4], [2.18, 3.48, 6.0], [8.47, 5.9, 10.61], [3.6, 2.63, 3.04], [8.6, 1.25, 4.7], [2.65, 7.7, 0.79], [5.69, 9.4, 1.34], [9.15, 6.27, 4.61], [6.42, 5.02, 9.05], [4.15, 0.73, 0.47], [9.5, 0.03, 7.16], [3.05, 10.26, 2.82], [1.84, 3.12, 8.9], [7.43, 6.43, 2.3], [6.14, 3.81, 3.03], [10.5, 3.18, 6.09], [4.49, 8.55, 9.95], [4.56, 7.34, 3.21], [7.18, 0.15, 10.15], [0.65, 10.01, 1.63], [1.85, 9.15, 7.98], [1.21, 0.88, 7.03], [1.37, 9.39, 5.47], [7.35, 3.41, 5.95], [8.24, 5.6, 7.4], [5.45, 1.69, 5.1], [1.19, 7.64, 3.22], [3.15, 7.49, 5.91], [9.4, 3.47, 0.14], [7.06, 0.57, 7.13], [4.36, 5.03, 4.77], [5.27, 6.21, 0.27], [1.82, 6.33, 8.2], [9.78, 9.64, 9.67], [10.24, 7.87, 7.16], [1.41, 1.96, 0.93], [1.96, 10.85, 10.04], [1.13, 4.59, 0.51], [4.69, 3.46, 6.93], [10.25, 1.37, 9.85], [10.52, 4.38, 8.73], [6.7, 9.68, 4.07], [5.16, 6.83, 7.65], [10.2, 5.83, 2.25], [4.47, 9.91, 5.74], [0.88, 5.77, 5.72], [0.38, 7.38, 10.64], [2.91, 1.15, 5.09], [8.1, 2.74, 8.71], [7.52, 8.75, 6.67], [3.79, 3.46, 0.42], [2.42, 5.44, 2.5], [6.62, 6.58, 5.42], [0.25, 0.63, 3.92], [6.9, 3.16, 0.49], [8.88, 0.82, 1.45], [9.61, 9.08, 4.07], [8.87, 3.42, 3.2], [3.94, 0.54, 7.89], [0.82, 3.23, 3.5], [5.28, 2.28, 9.3]], "Sn": [[1.02, 6.52, 1.45], [0.34, 3.12, 10.27], [2.31, 0.09, 1.12], [3.92, 3.09, 5.03], [5.52, 1.71, 7.39], [0.65, 9.55, 3.61], [7.16, 2.51, 4.13], [4.56, 7.79, 1.28], [1.25, 7.63, 6.65], [1.02, 1.94, 5.25], [8.53, 4.66, 9.11], [2.74, 10.54, 6.53], [1.18, 4.51, 7.42], [2.23, 3.56, 1.89], [5.87, 7.02, 9.46], [8.64, 7.13, 6.25], [8.24, 1.82, 10.59]], "Zn": [[10.03, 10.37, 0.57], [5.38, 10.31, 10.52], [5.34, 4.03, 10.25], [9.89, 1.73, 2.93], [9.04, 7.43, 2.96]]}}, "density": {"method": "The volume that VASP's r²SCAN+rVV10 gave after the learned potential's quench.", "known_error": "It was 4% from the measured density (root mean square) in 45 oxide glasses and dense films.", "g_per_cm3": 6.65}, "thermal_conductivity": {"method": "Calculated by the harmonic theory of Allen and Feldman, in r²SCAN+rVV10 without spin, by our plane-wave PAW DFT code. That relaxed the cell's atoms again at its volume, to 0.003 eV/Å, and found its force constants by perturbation theory, at 500 eV and Γ. They were interpolated to 4×4×4 wavevectors, with the long-ranged forces of the Born charges. A mode's diffusivity sums its couplings to the others by the heat flux, and we gave that sum's delta function a Gaussian's standard deviation of 1 meV, which is four spacings of the lower half of the modes. The modes have Bose–Einstein statistics, and the structure is frozen at every temperature. Anharmonicity, the long free paths of sound waves, any electrons' heat and a film's interfaces are left out.", "known_error": "It usually reads low, and it failed its check on films. For about 55 bulk oxide glasses at room temperature, it gave a median 0.8 of the measured value, and 0.65 to 1.1 for eight in ten. About a quarter of those were measured as diffusivities, which we multiplied by our own heat capacities. For 19 oxide and nitride films the median was 0.8 too, but that range was 0.5 to 1.6, and it predicted the changes between one laboratory's films no better than assuming none. In–Zn and In–Ga–Zn oxides read 0.45 to 0.75, and no oxide of Hf or Zr could be checked. Other temperatures are nearly unchecked, and the cold values can be much lower still, as Si₃N₄'s was at 100 K.", "at_300_k_w_per_m_k": 0.814, "along_x_y_and_z_at_300_k_w_per_m_k": [0.785, 0.817, 0.84], "by_temperature_w_per_m_k": {"100 K": 0.457, "150 K": 0.602, "200 K": 0.7, "250 K": 0.768, "300 K": 0.814, "400 K": 0.87, "500 K": 0.9, "600 K": 0.918}}, "dielectric_response": {"method": "Perturbation theory in r²SCAN+rVV10 by our DFT code, on a shifted 2×2×2 mesh, with the ions' part from the harmonic modes at Γ. One soft mode can dominate that part in a cell.", "known_error": "These weren't themselves checked against measurements. In 356 oxide cells both constants were a median 2% above those of a method in VASP, whose static constant erred by about 25% against measured oxides. That one was 1.6 to 1.8 times too high for five of nine films with much La or Zr, and only 0.4 to 0.6 of the four highest measured constants, those of Nb₂O₅, SrTa₂O₆, LaLuO₃ and a bismuth borate.", "electronic_dielectric_constant": 4.38, "static_dielectric_constant": 19.1, "mean_born_charges_e": {"In": 3.35, "O": -2.11, "Sn": 4.02, "Zn": 2.21}}, "notes_on_the_results": {"remarks": ["1 of the 6 melts ended with crystallites or stacked layers, and is left out."]}, "run_times": ["r²SCAN+rVV10 relaxation, perturbation theory with a field and Allen–Feldman sums in our DFT code (101 atoms): 875 s on 16 vCPUs (AMD EPYC)."]}